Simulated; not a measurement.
{"formula": "BAs", "space_group": "F-43m", "property": "a dopant's or impurity's charge states, levels and formation energy", "of": {"defect": "Sr on B's site"}, "series": ["Guests on B's site in BAs (F-43m)", "Sr on B's site in different crystals"], "results": {"r²SCAN": {"method": {"name": "r²SCAN supercell at one k-point, searched from several starting structures in PBEsol, corrected for its size, and set against HSE06's band edges, with the energies of the states that are stable or nearly so from a larger supercell of 128 atoms at four k-points", "program": "VASP 6.6.1 for the supercells and the alignment of the band edges, and our DFT code for the host's permittivities, gap in HSE06 and competing phases, with our own scripts for the search, the relaxations and the size correction", "known_error": "As it's run here, 23 levels of single acceptors were 0.20 eV from measured ones on average, or 48% of their mean depth, and mostly too deep. It gave no value for 1 more, which may be the harder ones. The tests of the method as it's run here weren't blind: the calculation, and our rules for which values count, were refined after results on those cases had been seen, though nothing was fitted to them. With earlier builds and no larger supercell, a blind test missed our pass mark on 15 acceptors, whose depths were 0.20 eV from measured ones on average (75% of the mean depth), and mostly too large. Formation energies were checked only for 8 interstitial 3d metals in Si, and were 0.43 eV (16%) from measured ones on average, and mostly too low.", "formation_energies": "They are VASP's, all lowered by 0.07 eV, which is our DFT code's difference from it on single points at a charge of 0, each with its own elements. That is because VASP's PAW files here are lighter."}, "values": {"host_band_gap_in_HSE06_eV": 1.83, "stable_charges": [1, 0, -1], "transition_levels": [{"charges": "+1/0", "above_valence_band_eV": 0.4, "below_conduction_band_eV": 1.43}, {"charges": "0/-1", "above_valence_band_eV": 1.0, "below_conduction_band_eV": 0.83}], "formation_energy_with_fermi_level_at_valence_band_top_eV": {"+1": 8.14, "0": 8.53, "-1": 9.53}, "formation_energy_with_fermi_level_in_mid_gap_eV": 8.53, "growth_for_these_energies": {"favours_the_defect": "most", "chemical_potentials_from_elements_at_0_K_eV": {"Sr": -2.88, "B": -0.24}, "in_equilibrium_with": ["the phases into which the crystal would decompose, in its place", "elemental As", "solid B₆As from the Materials Project", "solid SrAs₃ from the Materials Project"]}, "unpaired_electrons": {"+1": 0, "0": 1, "-1": 0}, "capture_of_a_carrier": {"check_of_the_relaxation_energy": {"method": "r²SCAN in VASP, on its own structures, corrected for each cell's size", "in_the_first_supercell_at_one_k_point_eV": 0.16, "in_128_atoms_with_four_k_points_eV": 0.09, "note": "If the defect's level is nearly degenerate, those four can hide a real Jahn–Teller distortion, and that cell's value may itself be too low."}, "doubt": "In r²SCAN a larger supercell with four k-points makes the relaxation energy 44% lower. If the defect's level is nearly degenerate, those four can hide a real Jahn–Teller distortion, and that cell's value may itself be too low. Neither cell's value is known to be right. This capture's own is the first cell's, so it and the distance, Huang–Rhys factor, barrier and emission that go with it can't be trusted. The zero-phonon line doesn't depend on it.", "charge_before": -1, "captures": "hole", "zero_phonon_line_eV": 1.0, "relaxation_energy_eV": 0.16, "mean_phonon_energy_meV": 37, "huang_rhys_factor": null, "classical_barrier_to_nonradiative_capture_eV": null, "emission_peak_if_radiative_eV": null, "emission_width_at_300_K_eV": null}}, "bader_charges": {"method": "Bader's partition of r²SCAN's density in our DFT code, on VASP's structures and spins, in units of e. They are usually much smaller than formal charges.", "by_the_cell's_charge": {"+1": {"guest": 1.21, "atom_that_it_replaces": 0.21, "nearest_neighbours": [{"element": "B", "count": 4, "mean_charge": 0.12, "in_the_perfect_crystal": 0.21}, {"element": "As", "count": 4, "mean_charge": -0.42, "in_the_perfect_crystal": -0.21}]}, "0": {"guest": 1.22, "atom_that_it_replaces": 0.21, "nearest_neighbours": [{"element": "B", "count": 4, "mean_charge": 0.1, "in_the_perfect_crystal": 0.21}, {"element": "As", "count": 4, "mean_charge": -0.43, "in_the_perfect_crystal": -0.21}]}, "−1": {"guest": 1.22, "atom_that_it_replaces": 0.21, "nearest_neighbours": [{"element": "B", "count": 4, "mean_charge": 0.07, "in_the_perfect_crystal": 0.21}, {"element": "As", "count": 6, "mean_charge": -0.39, "in_the_perfect_crystal": -0.21}]}}}, "second_code": {"method": "Our DFT code repeated the stable states in r²SCAN as single points on VASP's structures and spins, with its own PAW files and its own energies of the elements. It then searched each for a lower electronic state, with the spin free and the atoms held. The structures, the band edges, any change in a larger supercell and any hydrogen-like estimate are taken from the first calculation, so those aren't checked.", "levels_above_valence_band": {"(+1/0)": {"VASP_eV": 0.4, "dft_eV": 0.4, "difference_as_percent_of_the_gap": 0.2}, "(0/−1)": {"VASP_eV": 1.0, "dft_eV": 0.99, "difference_as_percent_of_the_gap": -0.1}}, "formation_energy_from_the_elements_in_mid_gap": {"VASP_eV": 5.96, "dft_eV": 5.89, "difference_as_percent": -1.1}, "search_by_charge": {"+1": "It found no state more than 0.05 eV lower.", "0": "It found no state more than 0.05 eV lower.", "−1": "It found no state more than 0.05 eV lower."}}, "g0w0": {"method": "Our DFT code ran G₀W₀ from r²SCAN, without spin–orbit coupling, on the host's own cell, with a k-mesh of 5×5×5, and on the defect's closed shells, with the supercell's 54 sites and one k-point. A closed shell's quasiparticle gives the level with the atoms held, and our own code corrects that for the cell's size, taking its charge as a point. VASP's energy of the relaxation that follows is added where an electron leaves, and subtracted where one arrives. A level that takes several electrons at once is the mean of its steps. These levels weren't converged in the cell's size or checked against measurements, and a d or f level can depend strongly on the functional from which G₀W₀ starts.", "host's_gap_eV": 2.01, "levels": {"(+1/0)": {"r²SCAN's_level_as_percent_of_HSE06's_gap": 22, "G₀W₀'s_level_above_its_valence_band_eV": 0.52, "as_percent_of_its_gap": 26, "steps": [{"from_charge": 1, "to_charge": 0, "G₀W₀'s_level_with_the_atoms_held_eV": 1.12, "r²SCAN's_relaxation_energy_eV": 0.18, "change_in_a_larger_supercell_eV": -0.42}]}, "(0/−1)": {"r²SCAN's_level_as_percent_of_HSE06's_gap": 54, "G₀W₀'s_level_above_its_valence_band_eV": 1.1, "as_percent_of_its_gap": 55, "steps": [{"from_charge": -1, "to_charge": 0, "G₀W₀'s_level_with_the_atoms_held_eV": 1.3, "r²SCAN's_relaxation_energy_eV": 0.16, "change_in_a_larger_supercell_eV": -0.36}]}}}}, "HSE06": {"method": {"name": "HSE06 supercell at one k-point, with the atoms relaxed from where r²SCAN left them after a search in PBEsol, and corrected for its size, with r²SCAN's changes of energy in a larger supercell of 128 atoms at four k-points", "program": "Our DFT code, after the semilocal runs in VASP 6.6.1, with our own scripts for the search, the relaxations and the size correction", "known_error": "As it's run here, 22 levels of single acceptors were 0.12 eV from measured ones on average, or 29% of their mean depth. It gave no value for 2 more, which may be the harder ones. The tests of the method as it's run here weren't blind: the calculation, and our rules for which values count, were refined after results on those cases had been seen, though nothing was fitted to them."}, "values": {"host_band_gap_eV": 1.83, "stable_charges": [1, 0, -1], "transition_levels": [{"charges": "+1/0", "above_valence_band_eV": 0.37, "below_conduction_band_eV": 1.46}, {"charges": "0/-1", "above_valence_band_eV": 0.92, "below_conduction_band_eV": 0.91}], "capture_of_a_carrier": {"check_of_the_relaxation_energy": {"method": "r²SCAN in VASP, on its own structures, corrected for each cell's size", "in_the_first_supercell_at_one_k_point_eV": 0.16, "in_128_atoms_with_four_k_points_eV": 0.09, "note": "If the defect's level is nearly degenerate, those four can hide a real Jahn–Teller distortion, and that cell's value may itself be too low."}, "doubt": "In r²SCAN a larger supercell with four k-points makes the relaxation energy 44% lower. If the defect's level is nearly degenerate, those four can hide a real Jahn–Teller distortion, and that cell's value may itself be too low. Neither cell's value is known to be right. This capture's own is the first cell's, so it and the distance, Huang–Rhys factor, barrier and emission that go with it can't be trusted. The zero-phonon line doesn't depend on it.", "charge_before": -1, "captures": "hole", "zero_phonon_line_eV": 0.92, "relaxation_energy_eV": 0.19, "mean_phonon_energy_meV": 38, "huang_rhys_factor": null, "classical_barrier_to_nonradiative_capture_eV": null, "emission_peak_if_radiative_eV": null, "emission_width_at_300_K_eV": null}}}, "DD-RSH-CAM": {"method": {"name": "DD-RSH-CAM supercell at one k-point, with the atoms relaxed from where r²SCAN left them after a search in PBEsol, and corrected for its size, with r²SCAN's changes of energy in a larger supercell of 128 atoms at four k-points", "program": "Our DFT code, after the semilocal runs in VASP 6.6.1, with our own scripts for the search, the relaxations and the size correction", "known_error": "As it's run here, 20 levels of single acceptors were 0.53 eV from measured ones on average, or 122% of their mean depth, and mostly too deep. We count that as a miss. It gave no value for 4 more, which may be the harder ones. The tests of the method as it's run here weren't blind: the calculation, and our rules for which values count, were refined after results on those cases had been seen, though nothing was fitted to them."}, "values": {"host_band_gap_eV": 1.79, "stable_charges": [1, 0, -1], "transition_levels": [{"charges": "+1/0", "above_valence_band_eV": 0.36, "below_conduction_band_eV": 1.43}, {"charges": "0/-1", "above_valence_band_eV": 0.91, "below_conduction_band_eV": 0.88}], "capture_of_a_carrier": {"check_of_the_relaxation_energy": {"method": "r²SCAN in VASP, on its own structures, corrected for each cell's size", "in_the_first_supercell_at_one_k_point_eV": 0.16, "in_128_atoms_with_four_k_points_eV": 0.09, "note": "If the defect's level is nearly degenerate, those four can hide a real Jahn–Teller distortion, and that cell's value may itself be too low."}, "doubt": "In r²SCAN a larger supercell with four k-points makes the relaxation energy 44% lower. If the defect's level is nearly degenerate, those four can hide a real Jahn–Teller distortion, and that cell's value may itself be too low. Neither cell's value is known to be right. This capture's own is the first cell's, so it and the distance, Huang–Rhys factor, barrier and emission that go with it can't be trusted. The zero-phonon line doesn't depend on it.", "charge_before": -1, "captures": "hole", "zero_phonon_line_eV": 0.91, "relaxation_energy_eV": 0.18, "mean_phonon_energy_meV": 39, "huang_rhys_factor": null, "classical_barrier_to_nonradiative_capture_eV": null, "emission_peak_if_radiative_eV": null, "emission_width_at_300_K_eV": null}}}}, "agreement": "The functionals r²SCAN, HSE06 and DD-RSH-CAM agree that this defect can turn positive (a donor level) or negative (an acceptor level), and that it is stable at a charge of +1, 0 and −1. A level counts here however deep it is, and needn't dope the crystal. Of the levels that can be compared, (0/−1) differs most: r²SCAN, HSE06 and DD-RSH-CAM put it 55%, 50% and 51% of the way up their gaps, and differ by 5% of the gap. These results aren't independent: the hybrids start from r²SCAN's structures and spins, or from each other's, and try no other charge, and r²SCAN takes HSE06's band edges.", "formation_energy_from_the_elements_in_mid_gap": {"about": "The guest comes from its element at 0 K, and any atom that it replaces returns to its own, so no compound limits their chemical potentials. The Fermi level is in the middle of HSE06's gap, and each method has its own lowest charge there. The elements have r²SCAN's structures and magnetic orders in each method, but for weak moments and moves worth under 0.05 eV, and any change that r²SCAN found in a larger supercell is added in each. Unless it's noted otherwise, the r²SCAN and rev-vdW-DF2 values are VASP's, shifted by our DFT code's difference from it on single points in r²SCAN. The HSE06 value comes from the same code and supercells as its levels, with no dispersion forces. The rev-vdW-DF2 value comes from single points in VASP on r²SCAN's structures and spins, at each charge within 0.5 eV of the lowest in r²SCAN. HSE06's and rev-vdW-DF2's formation energies haven't been checked against measurements. The charge in mid-gap is 0 in r²SCAN, 0 in HSE06, −1 in rev-vdW-DF2.", "r²SCAN": {"program": "VASP, shifted towards our DFT code", "charge": 0, "energy_eV": 5.89}, "HSE06": {"program": "our DFT code", "charge": 0, "energy_eV": 6.06, "by_charge_with_fermi_level_at_valence_band_top_eV": {"+1": 5.7, "0": 6.06, "−1": 6.98}}, "rev-vdW-DF2": {"program": "VASP, shifted towards our DFT code", "charge": -1, "energy_eV": 5.56}, "agreement": {"on_the_sign": "they agree", "spread_eV": 0.5, "spread_as_percent_of_the_mean_size": 9}}, "explaining_quantities": {"about": "These are for the first supercell, and the charges that came out stable, except those whose energy is only an estimate. Each functional relaxes from the last one's structure, and stops once it's predicted to gain under 8 meV more (16 in r²SCAN, after its first step), so distances may be a few hundredths of an Å off its own minimum, or still the last one's. One k-point can split bonds that should be equal, by as much as 6% for a soft centre in a narrow gap, and so a splitting of that size doesn't show a real distortion. A guest's move off its site may be false too. Orbitals are Kohn–Sham ones at the supercell's one k-point, which misses the band edges, and count from that functional's own valence-band top with no correction for the cell's charge, so they aren't transition levels. The nearest atoms needn't all be bonded.", "host_band_edges_on_r²SCAN's_structure_with_the_mean_potentials_aligned": {"r²SCAN": {"valence_band_top_eV": 0.0, "conduction_band_bottom_eV": 1.37}, "HSE06": {"valence_band_top_eV": -0.3, "conduction_band_bottom_eV": 1.52}}, "host_static_permittivity_in_r²SCAN_principal_values": [9.4, 9.4, 9.4], "r²SCAN": {"moments_and_shares": "within VASP's atomic spheres", "nearest_atoms_of_the_replaced_atom_Å": {"As": [2.07, 2.07, 2.08, 2.08]}, "by_charge": {"+1": {"nearest_atoms_Å": {"As": [2.51, 2.51, 2.75, 2.75, 3.08, 3.08], "B": [2.88, 2.88, 2.88, 2.89]}, "guest_off_its_site_Å": 0.94, "largest_move_of_a_host_atom_Å": 0.81, "the_cell's_moment_μB": 0, "highest_filled_orbital": {"eV": -0.32, "percent_on_the_guest": 13}, "lowest_empty_orbital": {"eV": 0.88, "percent_on_the_guest": 6}}, "0": {"nearest_atoms_Å": {"As": [2.53, 2.57, 2.76, 2.76, 3.12, 3.12], "B": [2.87, 2.88, 2.89, 2.9]}, "guest_off_its_site_Å": 0.94, "largest_move_of_a_host_atom_Å": 0.88, "the_cell's_moment_μB": 1, "moment_on_the_guest_μB": 0.03, "highest_filled_orbital": {"eV": 0.54, "percent_on_the_guest": 5}, "lowest_empty_orbital": {"eV": 1.08, "percent_on_the_guest": 6}}, "-1": {"nearest_atoms_Å": {"As": [2.6, 2.61, 2.75, 2.75, 3.15, 3.15], "B": [2.88, 2.88, 2.89, 2.9]}, "guest_off_its_site_Å": 0.94, "largest_move_of_a_host_atom_Å": 0.94, "the_cell's_moment_μB": 0, "highest_filled_orbital": {"eV": 0.74, "percent_on_the_guest": 5}, "lowest_empty_orbital": {"eV": 1.97, "percent_on_the_guest": 1}}}}, "HSE06": {"moments_and_shares": "Hirshfeld's and Voronoi's, in our DFT code", "nearest_atoms_of_the_replaced_atom_Å": {"As": [2.07, 2.07, 2.08, 2.08]}, "by_charge": {"+1": {"nearest_atoms_Å": {"As": [2.52, 2.52, 2.77, 2.77, 3.06, 3.07], "B": [2.87, 2.87, 2.88, 2.88]}, "guest_off_its_site_Å": 0.97, "largest_move_of_a_host_atom_Å": 0.83, "the_cell's_moment_μB": 0, "highest_filled_orbital": {"eV": -0.28, "percent_on_the_guest": 8}, "lowest_empty_orbital": {"eV": 1.35, "percent_on_the_guest": 3}}, "0": {"nearest_atoms_Å": {"As": [2.56, 2.56, 2.76, 2.76, 3.11, 3.11], "B": [2.88, 2.88, 2.89, 2.89]}, "guest_off_its_site_Å": 0.95, "largest_move_of_a_host_atom_Å": 0.89, "the_cell's_moment_μB": 1, "moment_on_the_guest_μB": 0.03, "highest_filled_orbital": {"eV": 0.58, "percent_on_the_guest": 3}, "lowest_empty_orbital": {"eV": 1.49, "percent_on_the_guest": 4}}, "-1": {"nearest_atoms_Å": {"As": [2.61, 2.62, 2.77, 2.77, 3.13, 3.14], "B": [2.87, 2.88, 2.88, 2.89]}, "guest_off_its_site_Å": 0.95, "largest_move_of_a_host_atom_Å": 0.96, "the_cell's_moment_μB": 0, "highest_filled_orbital": {"eV": 0.75, "percent_on_the_guest": 3}, "lowest_empty_orbital": {"eV": 2.47, "percent_on_the_guest": 1}}}}, "DD-RSH-CAM": {"moments_and_shares": "Hirshfeld's and Voronoi's, in our DFT code", "nearest_atoms_of_the_replaced_atom_Å": {"As": [2.07, 2.07, 2.08, 2.08]}, "by_charge": {"+1": {"nearest_atoms_Å": {"As": [2.52, 2.52, 2.76, 2.77, 3.06, 3.06], "B": [2.87, 2.87, 2.87, 2.87]}, "guest_off_its_site_Å": 0.98, "largest_move_of_a_host_atom_Å": 0.83, "the_cell's_moment_μB": 0, "highest_filled_orbital": {"eV": -0.29, "percent_on_the_guest": 8}, "lowest_empty_orbital": {"eV": 1.38, "percent_on_the_guest": 3}}, "0": {"nearest_atoms_Å": {"As": [2.56, 2.57, 2.76, 2.76, 3.1, 3.1], "B": [2.87, 2.88, 2.88, 2.88]}, "guest_off_its_site_Å": 0.96, "largest_move_of_a_host_atom_Å": 0.89, "the_cell's_moment_μB": 1, "moment_on_the_guest_μB": 0.03, "highest_filled_orbital": {"eV": 0.54, "percent_on_the_guest": 3}, "lowest_empty_orbital": {"eV": 1.51, "percent_on_the_guest": 3}}, "-1": {"nearest_atoms_Å": {"As": [2.61, 2.62, 2.77, 2.78, 3.12, 3.13], "B": [2.86, 2.87, 2.88, 2.88]}, "guest_off_its_site_Å": 0.97, "largest_move_of_a_host_atom_Å": 0.96, "the_cell's_moment_μB": 0, "highest_filled_orbital": {"eV": 0.7, "percent_on_the_guest": 3}, "lowest_empty_orbital": {"eV": 2.43, "percent_on_the_guest": 1}}}}}, "structure": {"host": {"relaxed_in": "r²SCAN", "relaxed_by": "our DFT code", "cell": {"a": 4.784}, "sites": [["B", "4a", 0, 0, 0], ["As", "4c", 0.25, 0.25, 0.25]], "starting_structure": "a measured one from the Crystallography Open Database"}, "defect_in_r²SCAN": {"supercell_vectors_Å": [[-7.177, 0.0, 7.177], [0.0, 7.177, 7.177], [-7.177, 7.177, 0.0]], "the_16_nearest_atoms_from_the_guest_by_charge_Å": {"+1": [["As", 1.73, 1.73, 0.54], ["As", -1.73, -1.74, 0.54], ["As", 1.2, -1.19, -2.17], ["As", -1.2, 1.19, -2.17], ["B", -2.48, -0.04, 1.47], ["B", 0.04, 2.48, 1.47], ["B", 2.48, 0.03, 1.47], ["B", -0.04, -2.49, 1.47], ["As", -1.17, 1.17, 2.6], ["As", 1.17, -1.17, 2.6], ["B", -2.38, 2.38, -0.98], ["B", 2.38, -2.38, -0.98], ["B", 2.44, 2.43, -1.13], ["B", -2.44, -2.44, -1.13], ["As", -1.18, 3.59, 0.22], ["As", -3.59, 1.18, 0.22]], "0": [["As", -1.73, -1.74, 0.63], ["As", 1.76, 1.76, 0.64], ["As", -1.19, 1.2, -2.18], ["As", 1.21, -1.18, -2.18], ["B", -2.45, 0.0, 1.5], ["B", 0.0, -2.46, 1.5], ["B", 2.48, 0.02, 1.5], ["B", 0.02, 2.48, 1.5], ["As", -1.17, 1.2, 2.63], ["As", 1.2, -1.18, 2.63], ["B", -2.37, 2.39, -0.98], ["B", 2.4, -2.37, -0.98], ["B", -2.41, -2.41, -1.09], ["B", 2.44, 2.43, -1.09], ["As", -3.57, 1.2, 0.23], ["As", 1.2, -3.58, 0.23]], "-1": [["As", 1.77, 1.76, 0.73], ["As", -1.76, -1.78, 0.73], ["As", -1.2, 1.19, -2.18], ["As", 1.2, -1.2, -2.17], ["B", -2.45, 0.01, 1.52], ["B", -0.01, 2.45, 1.52], ["B", 2.46, -0.02, 1.52], ["B", 0.02, -2.47, 1.51], ["As", -1.19, 1.19, 2.66], ["As", 1.2, -1.21, 2.65], ["B", -2.38, 2.38, -0.98], ["B", 2.39, -2.4, -0.98], ["B", 2.4, 2.4, -1.07], ["B", -2.4, -2.41, -1.07], ["As", -1.19, 3.57, 0.24], ["As", -3.58, 1.18, 0.24]]}}}, "notes": {"on all the methods": ["Charges from +1 to −1 were calculated, in a supercell of 54 atoms whose images lie 10.1 Å apart. There, at one mean-value k-point, away from Γ, VASP relaxed 38 defect structures with PBEsol, and then, with r²SCAN, the best at each charge that the defect held. A relaxation stops, often at its first step in the second functional, once it is predicted to gain under 4 meV more in the first or 8 meV in the second (16 after its first step), and that gain is counted. One that runs out of steps may have up to 50 meV left. The size correction (after Kumagai and Oba) uses a static permittivity of 9.4. Of the structures in PBEsol, 28 began from random distortions, at charges of +1, 0 and −1. Where PBEsol left other forms near the best there, the lowest few were relaxed in r²SCAN too. That stage found no clearly lower state that is counted.", "This Sr has no valence electron left to give once the defect's charge is −1, so at +1 the further holes are on the host's atoms.", "At a charge of +1 the larger supercell changed the energy by far more than is usual, so the two cells may have relaxed to different structures, and the energies and levels there are less sure.", "Only the nearest neighbours are listed, so longer bonds may be left out.", "Every value leaves out spin–orbit coupling, which in r²SCAN narrows the host's gap by 0.07 eV (5%).", "The host was relaxed with its symmetry kept. On a coarser k-mesh that both codes took, VASP's gap with the supercell's PAW files differs from our DFT code's in HSE06 by +0.004 eV (+0.2%), and in DD-RSH-CAM by +0.047 eV (+2.6%). The conduction-band bottom is set by our DFT code's gap, so depths below it from VASP's cells would change by as much against VASP's own.", "DD-RSH-CAM's share of exact exchange comes from the electronic permittivity in r²SCAN, and wasn't made self-consistent. Fitted to the screening in the random-phase approximation on r²SCAN's bands, its inverse range is 1.37 Å⁻¹.", "The search can still miss a lower structure. In 91 settled defects of a random sample, twelve further random starting structures at each charge that they held lowered the least energy at some Fermi level by over 0.1 eV in 11, in r²SCAN's first supercell. The median of those falls was 0.4 eV (17% of the gap), and the largest 1.9 eV. Counting unstable charges too, 27 of 424 states fell by over 0.1 eV. This record's values include no such further random structures.", "To scale any error here, 0.1 eV is 5.5% of this crystal's gap in HSE06. The tests and other runs of ours that the methods' notes cite mostly used earlier builds of the programs."], "on r²SCAN": ["Aligned by the mean electrostatic potential, HSE06's valence-band top lies 0.30 eV below r²SCAN's, and its conduction-band bottom 0.15 eV above r²SCAN's, whose gap is 1.37 eV with the supercell's settings. Unless it is said below, a deep level stays put while those edges move, so its depth changes by that edge's shift.", "With r²SCAN, VASP also relaxed the states that are stable or nearly so in a larger supercell, of 128 atoms whose images lie 13.5 Å apart, and corrected them likewise. That changed their energies by +0.86 eV at +1, +0.44 eV at 0 and +0.08 eV at −1. In that cell they and the perfect crystal were last relaxed with four k-points in place of one, which by itself changed their energies by up to 0.18 eV. The results include those changes, while the structures and the relaxation that follows a capture are the first cell's. Any other charge takes the change of the nearest one that was repeated. Counting from the valence-band top, the first cell alone gave (+1/0) at 0.82 eV; (0/−1) at 1.36 eV. A still larger cell might move (+1/0), (0/−1) and the formation energy by up to as much again, either way.", "At a charge of −1, it has 6 As at 2.60 to 3.15 Å and 4 B at 2.89 Å, where B had 4 As at 2.07 Å, and lies 0.9 Å off the site, and 2 As atoms have moved 0.9 Å away from the defect's site, and two As have formed a bond of 2.63 Å. At a charge of 0, with one unpaired electron and 64% of the atoms' spin on two As and two B, it has 4 As at 2.53 to 2.76 Å and 4 B at 2.89 Å, where B had 4 As at 2.07 Å, and lies 0.9 Å off the site, and 2 As atoms have moved 0.9 Å away from the defect's site, and two As have formed a bond of 2.62 Å. At a charge of +1, it has 4 As at 2.51 to 2.75 Å and 4 B at 2.88 Å, where B had 4 As at 2.07 Å, and lies 0.9 Å off the site, and 2 As atoms have moved 0.8 Å away from the defect's site, and two As have formed a bond of 2.63 Å.", "These energies put the crystal 23 meV per atom above its competing phases of other formulas, which is within the functional's error, so it is taken as level with them, which narrows the chemical potentials' range or fixes them.", "At a charge of −1 the defect can capture a hole from the valence-band top, which frees 1.00 eV. The atoms then move, by 1.6 amu^½ Å in mass-weighted distance, and give 0.16 eV to phonons. By the forces that set off that motion, the phonons' mean energy is 37 meV. Any error in HSE06's gap passes into these energies. In our tests of an earlier version of this method in GaN, emission peaks were 0.15 to 0.9 eV too low, or 4 to 26% of its gap. In r²SCAN a larger supercell with four k-points makes the relaxation energy 44% lower. If the defect's level is nearly degenerate, those four can hide a real Jahn–Teller distortion, and that cell's value may itself be too low. Neither cell's value is known to be right. This capture's own is the first cell's, so it and the distance, Huang–Rhys factor, barrier and emission that go with it can't be trusted. The zero-phonon line doesn't depend on it.", "The supercell's shape and volume were held, and the strain around this Sr reaches its images, so the formation energies may be too high or too low.", "The chemical potentials rest on energies at 0 K in r²SCAN, by our DFT code, of the elements, the host and any competing phases, each relaxed within its symmetry and searched for lower magnetic states in small cells. Those phases were picked from lists of known and predicted crystals by earlier calculations and learned potentials' estimates, so one may have been missed. Unmeasured cells that seem to be only the host with a little of the guest weren't counted."], "on HSE06": ["Our DFT code then relaxed the perfect cell and three of the defect's structures in HSE06, on the same lattice. The perfect cell's atoms hardly moved. The valence-band top is the perfect cell's highest level, moved by HSE06's step from its k-point to the true top, and the gap of 1.8 eV is HSE06's by our DFT code.", "At each structure's end our DFT code searched for a lower electronic state, with the net spin free. The atoms were held in that search, so it can miss a state that is lower only once they have moved. For the states that count it found none more than 0.03 eV lower.", "With r²SCAN, VASP also relaxed the states that are stable or nearly so in a larger supercell, of 128 atoms whose images lie 13.5 Å apart, and corrected them likewise. That changed their energies by +0.86 eV at +1, +0.44 eV at 0 and +0.08 eV at −1. In that cell they and the perfect crystal were last relaxed with four k-points in place of one, which by itself changed their energies by up to 0.18 eV. HSE06 wasn't run in that cell, and its energies at those charges are given the same changes. A still larger cell might move a level by up to as much again, either way. Any other charge takes the change of the nearest one that was repeated.", "As the Fermi level rises through the gap, the defect's charge goes from +1 to 0, then −1. (+1/0) lies 0.37 eV above the valence-band top and 1.46 eV below the conduction-band bottom. (0/−1) lies 0.92 eV above the valence-band top and 0.91 eV below the conduction-band bottom.", "Counting from the valence-band top, the study from r²SCAN's energies, in the same gap, has (+1/0) at 0.40 eV; (0/−1) at 1.00 eV.", "At a charge of −1, it has 6 As at 2.61 to 3.14 Å and 4 B at 2.88 Å, where B had 4 As at 2.07 Å, and lies 1.0 Å off the site, and 2 As atoms have moved 1.0 Å away from the defect's site, and two As have formed a bond of 2.62 Å. At a charge of 0, with one unpaired electron and 57% of the atoms' spin on three As and two B, it has 6 As at 2.56 to 3.11 Å and 4 B at 2.88 Å, where B had 4 As at 2.07 Å, and lies 1.0 Å off the site, and 2 As atoms have moved 0.9 Å away from the defect's site, and two As have formed a bond of 2.62 Å. At a charge of +1, it has 6 As at 2.52 to 3.07 Å and 4 B at 2.87 Å, where B had 4 As at 2.07 Å, and lies 1.0 Å off the site, and 2 As atoms have moved 0.8 Å away from the defect's site, and two As have formed a bond of 2.62 Å.", "The defect's own relaxation in HSE06 gained 0.01 eV at +1, 0.01 eV at 0 and 0.00 eV at −1.", "At a charge of −1 the defect can capture a hole from the valence-band top, which frees 0.92 eV. The atoms then move, by 1.6 amu^½ Å in mass-weighted distance, and give 0.19 eV to phonons. By the forces that set off that motion, the phonons' mean energy is 38 meV. Any error in HSE06's gap passes into these energies. This hybrid's light, as it's calculated here, wasn't checked against measurement. In r²SCAN a larger supercell with four k-points makes the relaxation energy 44% lower. If the defect's level is nearly degenerate, those four can hide a real Jahn–Teller distortion, and that cell's value may itself be too low. Neither cell's value is known to be right. This capture's own is the first cell's, so it and the distance, Huang–Rhys factor, barrier and emission that go with it can't be trusted. The zero-phonon line doesn't depend on it."], "on DD-RSH-CAM": ["Our DFT code then relaxed the perfect cell and three of the defect's structures in DD-RSH-CAM, on the same lattice. The perfect cell's atoms hardly moved. The valence-band top is the perfect cell's highest level, moved by DD-RSH-CAM's step from its k-point to the true top, and the gap of 1.8 eV is DD-RSH-CAM's by our DFT code. DD-RSH-CAM's share of exact exchange falls from 100% at short range to 11% at long range, which is the inverse of the crystal's electronic permittivity, and is half way between at 0.3 Å.", "At each structure's end our DFT code searched for a lower electronic state, with the net spin free. The atoms were held in that search, so it can miss a state that is lower only once they have moved. For the states that count it found none more than 0.03 eV lower.", "With r²SCAN, VASP also relaxed the states that are stable or nearly so in a larger supercell, of 128 atoms whose images lie 13.5 Å apart, and corrected them likewise. That changed their energies by +0.86 eV at +1, +0.44 eV at 0 and +0.08 eV at −1. In that cell they and the perfect crystal were last relaxed with four k-points in place of one, which by itself changed their energies by up to 0.18 eV. DD-RSH-CAM wasn't run in that cell, and its energies at those charges are given the same changes. A still larger cell might move a level by up to as much again, either way. Any other charge takes the change of the nearest one that was repeated.", "As the Fermi level rises through the gap, the defect's charge goes from +1 to 0, then −1. (+1/0) lies 0.36 eV above the valence-band top and 1.43 eV below the conduction-band bottom. (0/−1) lies 0.91 eV above the valence-band top and 0.88 eV below the conduction-band bottom.", "Counting from the valence-band top, the study from r²SCAN's energies, in HSE06's gap of 1.8 eV, has (+1/0) at 0.40 eV; (0/−1) at 1.00 eV. That puts (+1/0) 1.43 eV and (0/−1) 0.83 eV below HSE06's conduction-band bottom.", "At a charge of −1, it has 6 As at 2.61 to 3.13 Å and 4 B at 2.87 Å, where B had 4 As at 2.07 Å, and lies 1.0 Å off the site, and 2 As atoms have moved 1.0 Å away from the defect's site, and two As have formed a bond of 2.62 Å. At a charge of 0, with one unpaired electron and 56% of the atoms' spin on three As and two B, it has 6 As at 2.56 to 3.10 Å and 4 B at 2.88 Å, where B had 4 As at 2.07 Å, and lies 1.0 Å off the site, and 2 As atoms have moved 0.9 Å away from the defect's site, and two As have formed a bond of 2.62 Å. At a charge of +1, it has 6 As at 2.52 to 3.06 Å and 4 B at 2.87 Å, where B had 4 As at 2.07 Å, and lies 1.0 Å off the site, and 2 As atoms have moved 0.8 Å away from the defect's site, and two As have formed a bond of 2.62 Å.", "The defect's own relaxation in DD-RSH-CAM gained 0.01 eV at +1, 0.01 eV at 0 and 0.00 eV at −1.", "At a charge of −1 the defect can capture a hole from the valence-band top, which frees 0.91 eV. The atoms then move, by 1.6 amu^½ Å in mass-weighted distance, and give 0.18 eV to phonons. By the forces that set off that motion, the phonons' mean energy is 39 meV. Any error in DD-RSH-CAM's gap passes into these energies. This hybrid's light, as it's calculated here, wasn't checked against measurement. In r²SCAN a larger supercell with four k-points makes the relaxation energy 44% lower. If the defect's level is nearly degenerate, those four can hide a real Jahn–Teller distortion, and that cell's value may itself be too low. Neither cell's value is known to be right. This capture's own is the first cell's, so it and the distance, Huang–Rhys factor, barrier and emission that go with it can't be trusted. The zero-phonon line doesn't depend on it."]}, "run_times": ["HSE06 single point, with a search for lower states, in our DFT code, 2 runs (54 atoms): 76 to 165 s each on 8 vCPUs (AMD EPYC, Intel Xeon).", "HSE06 relaxation, with a search for lower states, in our DFT code, 4 runs (54 atoms): 43 to 971 s each on 8 vCPUs (AMD EPYC, Intel Xeon).", "HSE06 band edges of the host in our DFT code (2 atoms): 4 s on 16 vCPUs (AMD EPYC).", "DD-RSH-CAM single point, with a search for lower states, in our DFT code, 2 runs (54 atoms): 85 to 195 s each on 8 vCPUs (AMD EPYC, Intel Xeon).", "DD-RSH-CAM relaxation, with a search for lower states, in our DFT code, 4 runs (54 atoms): 68 to 1,192 s each on 8 vCPUs (AMD EPYC, Intel Xeon).", "DD-RSH-CAM band edges of the host in our DFT code (2 atoms): 4 s on 16 vCPUs (AMD EPYC).", "HSE06 single point of a reference in our DFT code, 2 runs (1 to 12 atoms): 14 to 18 s each on 8 vCPUs (AMD EPYC, Intel Xeon).", "r²SCAN single point, with a search for lower states, in our DFT code, 4 runs (54 atoms): 28 to 57 s each on 8 vCPUs (AMD EPYC, Intel Xeon).", "r²SCAN single point of a reference in our DFT code, 2 runs (1 to 12 atoms): 2 to 3 s each on 8 vCPUs (AMD EPYC).", "G₀W₀ of the host in our DFT code (2 atoms): 21 s on 16 vCPUs (Intel Xeon).", "G₀W₀ of a doped supercell in our DFT code, 2 runs (54 atoms): 22 to 25 s each on 16 vCPUs (AMD EPYC)."]}